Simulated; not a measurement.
{"formula": "GeSi", "space_group": "P-6m2", "property": "Pockels effect", "method": {"name": "r²SCAN perturbation theory for χ⁽²⁾, the Raman tensors, the Born charges and the vibrations at Γ, in a clamped cell at 0 K and at low optical frequency", "program": "The DFT code for the response and the vibrations for the crystal's structure, with our own scripts for combining those by Veithen, Gonze and Ghosez's formula", "known_error": "In our tests on three crystals whose gaps in r²SCAN are under 1.5 eV, CdSe's r was 0.9 times the measured one, GaAs's 1.4 times, and CuCl's had the wrong sign."}, "notes": ["r is in Voigt's notation, with x along a and z along c. Symmetry gives the entries that aren't listed, and all change sign in the inverted crystal.", "Each largest value is over all polarisations of the light and directions of the field. The field's sense, which isn't given, is the one that makes r positive, and its parts' signs follow that.", "A field E changes the refractive index n by −n³rE/2."], "caution": "The crystal's structure or ground state is in some doubt; see the notes after the results.", "structure": {"cell": {"a": 3.907, "c": 6.454}, "sites": [["Ge", "2g", 0, 0, 0.191], ["Si", "2h", "1/3", "2/3", 0.3166]], "relaxed_in": "r²SCAN", "starting_structure": "a calculated one from the Alexandria database"}, "values": {"largest_r_pm_per_V": 0.02, "largest_n3r_pm_per_V": 1.01, "largest_n3r_over_the_permittivity_along_the_field_pm_per_V": 0.08, "of_the_largest_r": {"light_polarised": "along a", "field": "at θ = 90° from z and φ = 90° from x", "electrons_part_pm_per_V": 0.04, "ions_part_pm_per_V": -0.01, "clamped_permittivity_along_the_field": 12.4, "vibrations_that_give_most": [{"frequency_cm-1": 396, "part_pm_per_V": -0.01, "kinetic_energy": "72% on Si and 28% on Ge"}]}, "r_pm_per_V": {"r22": 0.02}, "electrons_parts_pm_per_V": {"r22": 0.04}, "ions_parts_pm_per_V": {"r22": -0.01}, "refractive_indices_for_light_polarised": {"across c": 3.523, "along c": 3.697}}, "ground_state": {"method": "r²SCAN", "program": "dft", "energy_above_hull_meV_per_atom": 24, "magnetic_order": "none"}, "notes_on_the_results": {"notes": ["The electrons' response keeps r²SCAN's own gap, which is about 0.6 eV on its k-mesh, though a mesh can miss the band edges. The cell is clamped, as above its acoustic resonances, so the part that a piezoelectric strain adds is left out.", "The product n³r is largest for about the same light and field as r.", "The ratio of n³r to the clamped permittivity along the field is largest for about the same light and field as r.", "The structure was relaxed with older ones.", "The remaining notes are on the crystal's structure and ground state.", "Another structure of this formula, one from the Materials Project in space group P2_1, lies 16 meV per atom below the crystal.", "At its size, the gap in r²SCAN is typically 20 to 40% too narrow, by our tests, and can be under half the real one."]}, "run_times": {"this_property": ["r²SCAN DFPT Γ-point phonons, permittivity and Born charges with their ground state (4 atoms, 320 k-points, further k-points of its own for the field's response): 10 s on 16 vCPUs (Intel Xeon).", "r²SCAN DFPT Raman tensors and χ⁽²⁾ with their ground state (4 atoms, 144 k-points, further k-points of its own for the field's response): 4.2 min on 16 vCPUs (Intel Xeon).", "Together these used 70 vCPU-minutes."]}}